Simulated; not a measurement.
{"formula": "WS2", "space_group": "P6_3/mmc", "property": "point defect", "of": {"defect": "Sn on S's site"}, "method": {"name": "HSE06 supercell at one k-point, with the atoms relaxed from where r²SCAN+rVV10 left them after a search in PBEsol, and corrected for its size, with r²SCAN+rVV10's changes of energy in a larger supercell of 114 atoms", "program": "VASP 6.6.1, with our DFT code for the band gap and the permittivities, and pydefect 0.10.1 for the correction", "known_error": "This sort of defect wasn't checked systematically, but donors' levels deeper than 0.1 eV were 0.3 eV from measured ones on average, and anion vacancies' 0.5 eV; those tests had no larger supercell and no relaxation in the hybrid. This method failed a later check on impurities of many sorts, though it would have passed without the cases in Ge. It missed 11 of 52 measured levels, and we allowed at most a fifth. With each missed one put at a band edge, it was off by 17% of the gap on average, and a guess of mid-gap by 24%. That leaves out 54 more, which it hadn't settled or hadn't been run for. Of the 33 in hosts other than Ge it missed 2, and was off by 9%, against that guess's 24%."}, "notes": ["Charges from +2 to −2 were calculated, in a supercell of 54 atoms whose images lie 9.5 Å apart. There, at one mean-value k-point, away from Γ, VASP relaxed 18 defect structures with PBEsol, and then, with r²SCAN+rVV10, the best at each charge that the defect held. A relaxation stops, often at its first step in the second functional, once it is predicted to gain under 4 meV more in the first or 8 meV in the second, and that gain is counted. One that runs out of steps may have up to 50 meV left. The size correction (after Kumagai and Oba) uses a static permittivity of 5.4 to 13.3 by axis.", "Each charge's spin was chosen at a k-point that splits degenerate levels, and in PBEsol unless another came close there, so a higher one may be the true one. Only the nearest neighbours are listed, so longer bonds may be left out.", "The remaining notes are on the crystal's structure and ground state.", "The gap in r²SCAN+rVV10 is typically 20 to 30% too narrow, by our tests."], "caution": "Some of these results are doubtful; see the notes after them.", "values": {"host_band_gap_eV": 1.59, "stable_charges": [1, 0, -1, -2], "transition_levels": [{"charges": "+1/0", "above_valence_band_eV": 0.0, "below_conduction_band_eV": 1.59}, {"charges": "0/-1", "above_valence_band_eV": 0.67, "below_conduction_band_eV": 0.92}, {"charges": "-1/-2", "above_valence_band_eV": 1.19, "below_conduction_band_eV": 0.4}], "capture_of_a_carrier": {"charge_before": 0, "captures": "electron", "zero_phonon_line_eV": 0.92, "relaxation_energy_eV": 0.15, "mean_phonon_energy_meV": 20, "huang_rhys_factor": 7.5, "classical_barrier_to_nonradiative_capture_eV": 0.96, "emission_peak_if_radiative_eV": 0.77, "emission_width_at_300_K_eV": 0.21}}, "structure": {"cell": {"a": 3.17, "c": 12.492}, "sites": [["W", "2c", "1/3", "2/3", 0.25], ["S", "4f", "1/3", "2/3", 0.6249]], "relaxed_in": "r²SCAN+rVV10", "starting_structure": "a measured one from the Crystallography Open Database"}, "ground_state": {"method": "r²SCAN+rVV10", "program": "our DFT code", "energy_above_hull_meV_per_atom": 0, "magnetic_order": "none"}, "notes_on_the_results": {"notes": ["VASP then relaxed the perfect cell and five of the defect's structures in HSE06, on the same lattice but without dispersion forces. The perfect cell's atoms moved by up to 0.02 Å, which gained 0.13 eV, and the defect's structures were given the same moves beforehand. The valence-band top is the perfect cell's highest level, moved by r²SCAN's step from its k-point to the true top. The gap of 1.59 eV is HSE06's by our DFT code on r²SCAN's structure, plus the 0.01 eV by which relaxing widened it at the cell's k-point. These values leave out spin–orbit coupling, which narrows the ground state's gap by 0.05 eV.", "With r²SCAN+rVV10, VASP also relaxed the states that are stable or nearly so in a larger supercell, of 114 atoms whose images lie 13.8 Å apart, and corrected them likewise. That changed their energies by +0.12 eV at +2, +0.04 eV at +1, 0.00 eV at 0, −0.02 eV at −1 and −0.05 eV at −2. HSE06 wasn't run in that cell, and its energies at those charges are given the same changes.", "As the Fermi level rises through the gap, the defect's charge goes from +1 to 0, then −1, then −2. (+1/0) lies 0.00 eV above the valence-band top and 1.59 eV below the conduction-band bottom. (0/−1) lies 0.67 eV above the valence-band top and 0.92 eV below the conduction-band bottom. (−1/−2) lies 1.19 eV above the valence-band top and 0.40 eV below the conduction-band bottom.", "Counting from the valence-band top, the study from r²SCAN+rVV10's energies, in HSE06's gap of 1.58 eV on r²SCAN's structure, has (+1/0) at 0.06 eV; (0/−1) at 0.65 eV; (−1/−2) at 1.13 eV.", "At a charge of −2, it has 3 W at 2.78 Å and 9 S at 3.20 to 3.24 Å, where S had 3 W at 2.40 Å and 6 S at 3.17 Å, and lies 0.5 Å off the site. At a charge of −1, with one unpaired electron and 61% of the atoms' spin on two W, it has 3 W at 2.81 to 2.85 Å and 9 S at 3.19 to 3.23 Å, where S had 3 W at 2.40 Å and 6 S at 3.17 Å, and lies 0.5 Å off the site. At a charge of 0, with two unpaired electrons and 82% of the atoms' spin on three W and one Sn, it has 3 W at 2.90 to 2.94 Å and 9 S at 3.15 to 3.23 Å, where S had 3 W at 2.40 Å and 6 S at 3.17 Å, and lies 0.6 Å off the site. At a charge of +1, with one unpaired electron and 60% of the atoms' spin on two W, it has 3 W at 3.02 to 3.08 Å and 9 S at 3.04 to 3.28 Å, where S had 3 W at 2.40 Å and 6 S at 3.17 Å, and lies 0.8 Å off the site.", "The defect's own relaxation in HSE06 gained 0.02 eV at +2, 0.01 eV at +1, 0.00 eV at 0, 0.00 eV at −1 and 0.00 eV at −2.", "At a charge of 0 the defect can capture an electron from the conduction-band bottom, which frees 0.92 eV. The atoms then move, by 2.1 amu^½ Å in mass-weighted distance, and give 0.15 eV to phonons, so the emission peaks at 0.77 eV. By the forces that set off that motion, the phonons' mean energy is 20 meV, and so the Huang–Rhys factor is 7.5. That makes the band 0.13 eV wide at half its height in the cold, and 0.21 eV at 300 K. The two states' parabolas cross 0.96 eV up, which is the classical barrier to capture without light. Any error in HSE06's gap passes into these energies. Stiff modes rule the phonons' mean energy, so the Huang–Rhys factor is a lower bound. In our one test, HSE06 put the emission of C in GaN 0.6 eV too low.", "In r²SCAN another spin lay about as low at a charge of 0. The hybrid wasn't run with that spin, so such a charge may be more stable than it seems here.", "The level (+1/0) lies so near the valence-band top that the charge +1 may not be stable.", "The functionals r²SCAN+rVV10, HSE06 and DD-RSH-CAM agree that this defect can turn positive (a donor level) or negative (an acceptor level), and that it is stable at a charge of +1, 0, −1 and −2. A level counts here however deep it is, and needn't dope the crystal. Of the levels that can be compared, (+1/0) differs most: r²SCAN+rVV10, HSE06 and DD-RSH-CAM put it 4%, 0% and 4% of the way up their gaps, and differ by 4% of the gap. These results aren't independent: each hybrid starts from r²SCAN+rVV10's structures and spins and tries no other charge, and r²SCAN+rVV10 takes HSE06's band edges.", "Across a series of dopants on S's site in this crystal, r²SCAN+rVV10 and HSE06 agree on the trend of the levels that both give as values. Among 6 dopants, 13 pairs of those levels have the same charges and lie at least 5% of the gap apart in some functional, and both put 13 of these pairs in the same order. That leaves out any level that one of them doesn't settle, on which they may agree less. On whether a dopant can turn positive, negative, both or neither anywhere in the gap, they agree for 9 of the 9 whose stable charges both give. DD-RSH-CAM has too few of those levels to be compared."]}, "run_times": {"this_property": ["Our DFT code, r²SCAN single point, 2 runs (6 atoms): 5 s (98 k-points) and 5 s (432 k-points) on 4 vCPUs (AMD EPYC).", "Our DFT code, r²SCAN single point with band energies, 4 runs (6 atoms): from 4 s (98 k-points, bands at 7 k-points) to 5 s (98 k-points, bands at 21 k-points) on 4 vCPUs (AMD EPYC), summing to 18 s.", "Our DFT code, HSE06 single point with band energies (6 atoms, 243 k-points, bands at 4 k-points): 33 s on 16 vCPUs (AMD EPYC).", "Our DFT code, r²SCAN DFPT Γ-point phonons, permittivity and Born charges with their ground state (6 atoms, 243 k-points, further k-points of its own for the field's response): 18 s on 16 vCPUs (AMD EPYC).", "pydefect, finite-size charge corrections, 31 runs: 1 to 3 s each on 4 vCPUs (AMD EPYC), summing to 68 s.", "Its runs, timed or not, include those on the perfect crystal, and the semilocal search for the defect's structures."]}}